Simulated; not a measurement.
{"formula": "MgTe", "space_group": "F-43m", "property": "core-level shift in X-ray photoemission", "of": {"line": "Te 3d", "reference": "NiTe₂, in space group 164"}, "method": {"name": "r²SCAN without spin–orbit coupling, with a core electron taken out of one atom in a supercell of 32 atoms, and the valence electrons relaxed (ΔSCF). Our own script subtracts the reference crystal's result", "program": "VASP 6.6.1, with our DFT code and pydefect 0.10.1 for a charged supercell's images", "known_error": "In our tests on 31 lines of mostly covalent crystals with a gap and no oxygen or halogen, it missed the measured shifts by 0.3 eV on average, usually too high, and by about 0.9 in diamond, AlN and ZnS, while in ionic oxides most shifts were about 1 eV too high."}, "notes": ["The hole leaves the supercell charged. The screening part includes a correction of +0.41 eV for its periodic images, with the electrons' permittivity of 5.0 that our DFT code gives in r²SCAN.", "Counted from the valence band's top, as the known error's measurements of such crystals are too, a shift tells as much of that top as of the atom's charge. Counted from the Fermi level, as most spectra are, the line would lie higher by up to that top's real distance from the conduction band. The top is r²SCAN's, whose error differs between kinds of state, so a small shift between two crystals with unlike tops may be the functional's.", "If the valence band's top is mainly of the p states of Te, spin–orbit coupling would raise it, and the shift with it, by tenths of an eV.", "A positive shift is a higher binding energy than the reference's. The initial-state part is from the level's depth in the ground state, and the screening part is positive where the hole is screened less well than in the reference. Satellites, vibrations and surfaces are left out.", "The level's depth is from the crystal's own cell, and the screening part from two runs of the supercell with the same settings, with the hole and without. There the hole's atom is a species of its own, and the others may have softer PAW files.", "The reference was calculated at its measured structure.", "The remaining notes are on the crystal's structure and ground state.", "The gap in r²SCAN+rVV10 is typically 20 to 30% too narrow, by our tests.", "With spin–orbit coupling a gap in r²SCAN+rVV10 is usually too narrow, so it needn't be nearer the real one than the gap without."], "structure": {"cell": {"a": 6.441}, "sites": [["Mg", "4a", 0, 0, 0], ["Te", "4c", 0.25, 0.25, 0.25]], "relaxed_in": "r²SCAN+rVV10", "starting_structure": "a calculated one from the Open Quantum Materials Database"}, "values": {"binding_energy_from_the_valence_band_top_eV": 571.49, "binding_energy_shift_eV": -1.13, "initial_state_part_eV": -2.57, "screening_part_eV": 1.44, "counted_from": "the valence band's top", "reference_counted_from": "the Fermi level"}, "ground_state": {"method": "r²SCAN+rVV10", "program": "our DFT code", "energy_above_hull_meV_per_atom": 0, "magnetic_order": "none"}, "run_times": {"this_property": ["Our DFT code, r²SCAN DFPT permittivity and Born charges with their ground state (2 atoms, 5×5×5 k-mesh, 5×5×5 k-mesh for the density and further k-points of its own for the field's response): 3 s on 4 vCPUs (AMD EPYC).", "pydefect, image-charge correction: 2 s on 4 vCPUs (Intel Xeon).", "Its runs, timed or not, include those on its reference."]}}